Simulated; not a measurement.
{"material": "Im-3m Ir₃Ge₇(110) on Pm-3m Ti₃InN(110)", "family": "joints between two conductors", "design": {"substrate": "Ti3InN", "film": "Ir3Ge7", "fit": 1}, "method": "One abrupt interface between two stoichiometric slabs in vacuum, at 0 K, with the film strained to the substrate. Indices are on the axes of each space group's standard setting. Each crystal was relaxed beforehand in r²SCAN+rVV10 in VASP. The learned potential PET-MAD ranked its faces and endings, and with D3 chose the arrangement, and but for magnetic metals and some other magnets set the film's thinning and inner displacements and each slab's far face, which DFT holds as they are. r²SCAN+rVV10 in our DFT code (PAW, 480 eV, dipole correction) relaxed up to 6 Å on each side of the interface, and the same atoms of each slab alone, for up to three pairs of endings. The values are those of the pair with the highest work of separation less the cost of its two cuts, which is the potential's less what the bare slabs gain in DFT.", "check_against_measurements": {"summary": "The works were compared with published values for 30 pairs. The 6 pairs of solid elements, whose values rest on estimated surface energies, were 0.27 J/m² off (root mean square), but the 24 of a metal on a carbide, nitride or boride, mostly measured as liquid drops and then raised by 28% (the median by which the solid metals' calculated surface energies exceed their liquids' measured surface tensions), were 1.3 J/m² too high on average, and their differences hardly beat predicting none (1.15 against 1.26 J/m²). The work functions of 41 faces, nearly all of elements, were 0.31 eV off, and 0.11 eV too low on average. Works between other compounds, and the distance, are unchecked. About a fifth of the library was added after this comparison: most of its magnets, ordered alloys and semimetals, every crystal of over 24 atoms, and those with Pr, Nd or a noble gas.", "properties": {"work of separation": {"bar": "missed, with an error in a change of 1.18 J/m², against a bar of 0.45 and 1.44 for predicting no change", "least_change_taken_as_resolved": "1.45 J/m²"}, "contact potential": {"bar": "missed, with an error in a change of 0.41 eV, against a bar of 0.30 and 0.82 for predicting no change", "least_change_taken_as_resolved": "0.45 eV"}}}, "warnings": ["Nothing tests how far the two crystals would react in time, or whether this interface could be grown. Other faces, endings or oxygen contents can give very different values."], "substrate": {"formula": "Ti3InN", "space_group": "Pm-3m", "lattice_lengths_A": [4.179, 4.179, 4.179], "face": "(110)", "cells_in_the_ending": 1, "outer_planes_before_relaxing": "Ti₂, TiInN at 1.5 Å, Ti₂ at 3.0 Å", "on_the_relaxed_bare_face": "each element's outermost atom lies at a depth of 0.0 Å for Ti, 1.2 Å for In and 1.5 Å for N", "bare_work_function_eV": 3.48}, "film": {"formula": "Ir3Ge7", "space_group": "Im-3m", "lattice_lengths_A": [8.674, 8.674, 8.674], "face": "(110)", "cells_in_the_ending": 1, "outer_planes_before_relaxing": "Ir₂Ge₂, Ge₂ at 1.0 Å, Ir₂Ge₂ at 2.0 Å, Ge₂ at 2.5 Å", "on_the_relaxed_bare_face": "each element's outermost atom lies at a depth of 0.0 Å for Ge and 0.4 Å for Ir", "note": "The lattice lengths are the unstrained crystal's, and the bare levels the strained film's.", "bare_work_function_eV": 4.84}, "fit": "1 cell of Ir₃Ge₇(110) on 2 of Ti₃InN(110), with [1-11] along [1-11], in 49.4 Å² and 80 atoms; the film is strained by −3.7% and −3.7% in the plane and +3.3% along its normal", "values": {"work_of_separation_J_per_m2": 4.2, "shortest_distance_across_A": 2.57, "contact_potential_eV": 1.36}, "standard_errors": {}, "definitions": {"work_of_separation_J_per_m2": "The energy to part the interface into two relaxed slabs, with the film still strained.", "shortest_distance_across_A": "The shortest distance between an atom of the substrate and one of the film.", "contact_potential_eV": "The film's work function less the substrate's, on the bare faces that join."}, "search": ["the learned potential PET-MAD, with D3's dispersion, relaxed 72 placings of 9 pairs of endings, and has a work of separation of 4.18 J/m² for this one", "Ti₃InN ends, before relaxing and in one cell of its face, in Ti₂, TiInN at 1.5 Å, Ti₂ at 3.0 Å", "Ir₃Ge₇ ends, before relaxing and in one cell of its face, in Ir₂Ge₂, Ge₂ at 1.0 Å, Ir₂Ge₂ at 2.0 Å, Ge₂ at 2.5 Å"], "other_endings": ["in the same DFT with Ir₃Ge₇ ending in Ge₂, Ir₂Ge₄ at 1.5 Å, which ranks 0.34 J/m² behind: contact potential +1.17 eV and work of separation 3.83 J/m², with a bare work function of 4.65 eV for Ir₃Ge₇ and Ge–Ti nearest across (its joined cell's furthest atom, of Ge, moved 0.37 Å)", "in the same DFT with Ir₃Ge₇ ending in Ge, Ir₂Ge₂ at 1.0 Å, Ge₂ at 1.5 Å (the cut goes through a plane of Ge₂, and leaves it partly filled, with Ge), which ranks 0.34 J/m² behind: contact potential +1.27 eV and work of separation 3.77 J/m², with a bare work function of 4.75 eV for Ir₃Ge₇ and Ir–Ti nearest across (its joined cell's furthest atom, of Ge, moved 1.90 Å; less sure, for a rearranged joined cell and the start of a reaction or of mixing)"], "bonding": "shortest distance across 2.57 Å (Ir–Ti, the film's atom first); contacts within 1.17 times their covalent radii and 0.7 Å of both atoms' shortest: Ir–Ti 20.2 per nm² at 2.57–2.85 Å, Ge–Ti 16.2 per nm² at 2.61–2.83 Å, Ir–In 2.0 per nm² at 3.20 Å", "structure": {"cell_A": [[4.179, 5.909, 0.0], [-4.179, 5.909, 0.0], [0.0, 0.0, 38.4]], "symbols": "Ti In N Ti Ti Ti In N Ti Ti Ti In N Ti Ti Ti In N Ti Ti Ti In N Ti Ti Ti In N Ti Ti Ti In N Ti Ti Ti In N Ti Ti Ge Ge Ir Ir Ge Ge Ge Ge Ge Ge Ge Ge Ir Ir Ge Ge Ir Ir Ge Ge Ge Ge Ir Ir Ge Ge Ge Ge Ge Ge Ge Ge Ir Ir Ge Ge Ir Ir Ge Ge", "substrate_atoms": 40, "positions_from_the_learned_potential_A": [[-0.0, 2.95, 7.18], [0.0, 0.01, 7.31], [-2.08, 8.87, 7.42], [-2.09, 7.33, 8.65], [2.09, 4.49, 8.65], [4.17, 5.91, 10.17], [0.0, 2.96, 10.19], [-2.1, 5.91, 10.18], [2.09, 4.44, 11.66], [-2.09, 7.38, 11.67], [0.0, 2.94, 13.09], [0.0, 0.01, 13.12], [-2.09, 8.85, 13.11], [-2.04, 7.42, 14.64], [2.05, 4.41, 14.57], [-0.0, 11.62, 16.02], [0.0, 2.83, 15.99], [-2.08, 5.87, 16.05], [1.79, 4.4, 17.48], [-2.46, 7.07, 17.65], [-0.0, 8.86, 7.18], [0.0, 5.92, 7.31], [-2.08, 2.96, 7.42], [2.09, 7.33, 8.65], [-2.09, 4.49, 8.65], [-0.01, 5.91, 10.17], [0.0, 8.86, 10.19], [2.08, 5.91, 10.18], [-2.09, 4.44, 11.66], [2.09, 7.38, 11.67], [-0.0, 8.9, 13.16], [0.0, 5.92, 13.13], [2.09, 8.85, 13.11], [2.04, 7.42, 14.63], [-2.04, 4.41, 14.58], [-0.0, 6.02, 16.15], [0.0, 8.84, 16.16], [2.07, 5.87, 16.04], [-1.78, 4.4, 17.49], [2.44, 7.07, 17.64], [0.02, 3.81, 31.22], [0.01, 1.05, 31.22], [1.42, 2.42, 29.45], [-1.38, 2.42, 29.45], [2.91, 4.35, 29.7], [1.32, 6.4, 29.7], [-1.28, 6.4, 29.7], [-2.86, 4.35, 29.7], [0.02, 0.88, 28.09], [0.02, 3.96, 28.1], [-1.39, 8.33, 27.44], [1.44, 8.33, 27.44], [0.02, 6.33, 27.37], [0.02, 10.33, 27.37], [-2.07, 5.37, 26.45], [2.11, 5.37, 26.44], [0.02, 4.44, 25.38], [0.03, 0.4, 25.38], [1.46, 2.42, 25.36], [-1.42, 2.42, 25.36], [0.02, 9.79, 24.84], [0.02, 6.88, 24.84], [1.38, 8.33, 23.3], [-1.34, 8.33, 23.29], [-1.35, 4.41, 23.24], [-2.8, 6.36, 23.23], [2.84, 6.36, 23.24], [1.39, 4.41, 23.24], [0.02, 6.96, 21.62], [0.03, 9.75, 21.61], [-1.34, 2.48, 21.15], [1.38, 2.48, 21.16], [0.02, 0.32, 21.12], [0.01, 4.59, 21.14], [2.09, 5.49, 19.95], [-2.06, 5.49, 19.94], [-0.01, 10.94, 18.48], [0.02, 6.51, 18.97], [1.28, 8.71, 19.25], [-1.28, 8.71, 19.23]], "relaxed_positions_A": [[-0.0, 2.95, 7.18], [0.0, 0.01, 7.31], [-2.08, 8.87, 7.42], [-2.09, 7.33, 8.65], [2.09, 4.49, 8.65], [4.17, 5.91, 10.17], [0.0, 2.96, 10.19], [-2.1, 5.91, 10.18], [2.09, 4.44, 11.66], [-2.09, 7.38, 11.67], [0.0, 2.92, 13.11], [0.0, -0.02, 13.13], [-2.09, 8.84, 13.14], [-2.08, 7.36, 14.63], [2.02, 4.4, 14.59], [0.0, 11.59, 16.0], [0.0, 2.84, 16.08], [-2.08, 5.82, 16.08], [1.83, 4.42, 17.57], [-2.42, 7.06, 17.64], [-0.0, 8.86, 7.18], [0.0, 5.92, 7.31], [-2.08, 2.96, 7.42], [2.09, 7.33, 8.65], [-2.09, 4.49, 8.65], [-0.01, 5.91, 10.17], [0.0, 8.86, 10.19], [2.08, 5.91, 10.18], [-2.09, 4.44, 11.66], [2.09, 7.38, 11.67], [0.0, 8.88, 13.19], [0.0, 5.91, 13.13], [2.1, 8.84, 13.14], [2.09, 7.36, 14.63], [-2.02, 4.4, 14.59], [0.0, 5.94, 16.11], [0.0, 8.78, 16.27], [2.09, 5.82, 16.08], [-1.82, 4.42, 17.57], [2.43, 7.06, 17.64], [0.0, 4.07, 31.47], [-0.0, 1.31, 31.47], [1.4, 2.68, 29.7], [-1.39, 2.68, 29.7], [2.89, 4.61, 29.95], [1.3, 6.66, 29.95], [-1.29, 6.66, 29.95], [-2.87, 4.61, 29.95], [0.0, 1.14, 28.34], [0.0, 4.22, 28.34], [-1.41, 8.59, 27.69], [1.42, 8.59, 27.69], [0.0, 6.58, 27.62], [0.0, 10.59, 27.62], [-2.08, 5.63, 26.69], [2.09, 5.63, 26.69], [0.0, 4.7, 25.63], [0.01, 0.66, 25.63], [1.44, 2.68, 25.61], [-1.44, 2.68, 25.61], [0.01, 10.04, 25.09], [0.0, 7.14, 25.09], [1.39, 8.59, 23.53], [-1.38, 8.59, 23.53], [-1.34, 4.67, 23.45], [-2.83, 6.61, 23.44], [2.84, 6.61, 23.45], [1.35, 4.67, 23.45], [0.01, 7.17, 22.01], [0.0, 10.0, 21.97], [-1.38, 2.69, 21.33], [1.39, 2.69, 21.33], [0.0, 0.51, 21.27], [0.0, 4.86, 21.3], [2.08, 5.65, 20.08], [-2.07, 5.65, 20.07], [0.0, 10.97, 18.61], [0.0, 6.32, 18.65], [1.26, 8.66, 19.34], [-1.25, 8.66, 19.34]], "largest_force_eV_per_A": 0.105}, "run_times": ["structure search with the learned potential PET-MAD and D3 (80 atoms): 266 s on 16 vCPUs (AMD EPYC).", "r²SCAN+rVV10 relaxation of a slab in our DFT code, 7 runs (40 to 80 atoms): 77 to 887 s each on 16 vCPUs (AMD EPYC, Intel Xeon).", "r²SCAN+rVV10 single point of a slab in our DFT code, 7 runs (40 to 80 atoms): 52 to 396 s each on 16 vCPUs (AMD EPYC, Intel Xeon)."]}